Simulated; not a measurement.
{"formula": "AuZnBi", "space_group": "R-3m", "property": "optical response and colour of a metal", "method": {"name": "r²SCAN+rVV10", "program": "dft", "known_error": "In our tests on 21 metals, its reflectance near 633 nm missed the measured one by 4 percentage points in the median, but by 19 to 28 in copper, TiN and AuAl₂, and in an earlier test by 38 in VN."}, "notes": ["The spectrum is that of independent particles, without local fields or spin–orbit coupling. The free electrons' damping isn't calculated, but taken as 0.1 eV. The transitions between bands are smeared by 0.1 eV, and their lifetimes, which would smooth peaks and dips, are left out.", "A reflectance is a flat surface's at normal incidence, and the colour is that of its mirror reflection in daylight. They and ε are means over polarisations. The film is free-standing and has that mean ε, and the sunlight is AM1.5G. The sphere is far smaller than the wavelength, and a value for a range is a mean over photon energy.", "r²SCAN+rVV10 puts the filled d bands of Au too high, so any transitions from them begin too low, in a true metal by some tenths of an eV. Local fields would change ε most for light polarised perpendicular to its layers.", "The lowest plasmon is taken as the first energy at which ε₁ rises through zero with an ε₂ under 2, or under 5 if that zero is sharp. The strongest peak of energy loss can lie far higher. Over 8 eV ε₁ often grazes zero, so the plasmon can be many eV wide, and another zero could have counted. Its energy hasn't been tested against measurement."], "values": {"unscreened_plasma_energy_of_free_electrons_eV": 7.55, "least_unscreened_plasma_energy_over_polarisations_eV": 6.24, "polarisation_of_plasmon_and_onset": "across c", "lowest_plasmon_eV": 10.71, "interband_onset_eV": null, "reflectance_percent": {"450 nm": 75, "550 nm": 74, "633 nm": 73, "650 nm": 74}, "permittivity_at_633_nm": {"ε1": -14, "ε2": 18}, "interband_ε2": {"0.5 eV": 93, "0.75 eV": 46, "1 eV": 33, "1.25 eV": 33, "1.5 eV": 18, "2 eV": 18, "3 eV": 6.2, "5 eV": 4.1}, "plasmonic_quality_−ε1/ε2_at_633_nm": 0.76, "colour_CIELAB": {"L*": 89, "a*": -1, "b*": -1, "C*": 1}, "sunlight_absorbed_by_an_opaque_piece_percent": 20, "daylight_through_a_10_nm_film_percent": 20, "width_of_hyperbolic_range_eV": 0.0, "absorption_of_a_small_sphere_in_water_um2_per_um3": {"400 to 700 nm": 14, "700 to 1350 nm": 2.1}, "mean_interband_ε2_from_800_to_2500_nm": 40}, "structure": {"cell": {"a": 4.255, "c": 26.334}, "sites": [["Au", "6c", 0, 0, 0.1016], ["Zn", "6c", 0, 0, 0.1988], ["Bi", "6c", 0, 0, 0.3795]], "relaxed_in": "r²SCAN+rVV10", "starting_structure": "a calculated one from the Alexandria database"}, "ground_state": {"method": "r²SCAN+rVV10", "program": "dft", "energy_above_hull_meV_per_atom": 110, "magnetic_order": "none"}, "notes_on_the_results": {"notes": ["The free electrons' plasma energy is 7.55 eV (8.1 across c and 6.2 along c). The plasmon is given for light polarised across c, where the crystal conducts best. With the transitions between bands, the lowest plasmon lies at 10.71 eV, where that polarisation's ε₁ rises through zero and ε₂, with the free electrons' part, is 1.5.", "Up to 8 eV, the mean ε₂ of the transitions between bands has a local peak of 18 at 2.1 eV. For light polarised across c, the ε₂ of the transitions between bands is already over 1 at 0.3 eV, the lowest energy that is looked at, so no onset is given. A clear window, in which it stays under 1 just above the plasmon, is looked for only where the plasmon lies under 5 eV.", "At 633 nm, by axis, ε is −17 + 12i across c and −8.4 + 31i along c. Depending on the polarisation, it reflects 77% across c and 66% along c, a contrast of 12 points by the unrounded values.", "The absorption of a small sphere of it in water has no strong, clear peak between 0.5 and 5 eV, but rises to 114 μm² per μm³ by 5 eV. The sphere's plasmon needs ε₁ near −3.5 and a small ε₂."]}, "run_times": {"this_property": ["r²SCAN+rVV10 single point with independent-particle optics (6 atoms, 400 k-points, 88 bands, k·p interpolation between the k-points): 55 s on 4 vCPUs (AMD EPYC)."]}}